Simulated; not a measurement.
{"material": "amorphous SiO₂/largely crystalline HfO₂ with an oxide layer of 75% Sr and 25% In", "family": "dipole layers between amorphous silica and largely crystalline hafnia", "design": {"dopant": "Sr", "codopant": "In", "share": 25}, "added_cations_1e14_per_cm2": {"In": 1.81, "Sr": 5.44}, "method": "Learned potentials made this structure. NEP89 quenched the two films, and PET-MAD relaxed them, and then, with every mass set to 25 u, melted the middle of the stack at 5000 K, held it at 3200 K for 4.5 ps, cooled it to 1400 K in 9 ps and then to 100 K, and relaxed it. r²SCAN at 500 eV (PAW, Γ point, dipole correction) then relaxed it for up to 12 steps, towards 0.12 eV/Å. Atoms tagged 0 stayed where the potentials put them, and those tagged 2 moved as one body. The undoped stacks' and crystalline oxides' values were calculated beforehand in the DFT code, with the same PAW files. A threshold shift is the vacuum step of a blank, which is the same stack with a layer of HfO₂, less this stack's.", "check_against_measurements": "This method missed its check: for six elements, differences between mean shifts were 0.32 V off, where 0.25 was allowed and predicting no change gives 0.44. That supports a large change's direction, and not its size. The other quantities are unchecked. No measured shift was compared for In. Measured with Sr alone, in other stacks: the most negative of five caps of unknown dose (Kirsch et al., Applied Physics Letters, 2008), whose shifts were 0.25 to 0.6 V in size (Sivasubramani et al., VLSI Symposium 2007).", "limits": "There is no silicon channel, gate metal or fixed charge, and the layer was put at the interface by hand. The potentials have no explicit long-range electrostatics. PET-MAD's energies favour large dipoles more than r²SCAN's do, so it probably exaggerates differences between layers. The slab's free faces can set its gap. The melt's height is fixed by an assumed volume for each oxide, which the added thickness mostly repeats.", "note": "This is one small glass. Its step scatters from glass to glass by 0.6 to 1.2 V, depending on the layer, so only the mean of many is a prediction. A state's shares are as the DFT code divides it among the atoms, and another division would give other shares.", "zero_of_the_shifts": "The blank only adds HfO₂ to HfO₂, which should shift nothing, yet its vacuum step lies 0.26 ± 0.05 V from that of the stack with no layer, for an unknown cause. So the zero of these shifts is unsure by about that much, and those from the blank were mostly more negative than the measured ones.", "threshold_shift_of_all_cells_V": {"mean": -1.067, "standard_error": 0.08, "cells": 127, "mean_from_the_stack_with_no_layer": -0.805}, "r2SCAN": {"vacuum_step_hafnia_less_silica_eV": -0.117, "slab_gap_eV": 3.48, "highest_filled_state_shares": {"Si": 0.0, "O": 0.95, "Hf": 0.04, "Sr": 0.0, "In": 0.0}, "lowest_empty_state_shares": {"Si": 0.05, "O": 0.58, "Hf": 0.03, "Sr": 0.07, "In": 0.28}, "threshold_shift_V": -0.845, "largest_force_left_eV_per_angstrom": 0.32, "dopants": {"In": {"effective_coordination_number": 3.84, "oxygen_bond_angstrom": 2.064, "share_of_its_oxygens_on_Si": 0.5, "share_of_its_oxygens_on_Hf": 0.5}, "Sr": {"effective_coordination_number": 5.15, "oxygen_bond_angstrom": 2.496, "share_of_its_oxygens_on_Si": 0.6, "share_of_its_oxygens_on_Hf": 0.5}}, "Si_O_Si_bridges": 40, "oxygens_on_one_Si": 16, "O_O_bonds": 0}, "structure_from_the_learned_potentials": {"cell_angstrom": [10.5, 10.5, 29.0], "elements": "Si O Si O O Si Si O Si O O O O Si O Si O O O O Si O Si O O Si Si Si O O O O Si O O Si O O O Si O O O Si O Si O O O O O O O Si Si O O O O O O O Si Si Si O Si O O Si O O Hf Hf Hf Hf Hf O O O Hf Hf O Hf Hf O O O O O O Hf O O O O O O Hf Hf O Hf O O O O O O Hf O O O Hf O Hf O Hf Hf O O O O O Hf O Hf O O O O O Hf Hf O Hf Hf O O O O O O O O Sr O In O In Sr Sr O O O Sr O O Sr Sr O O", "tags": "11110010100100000000010111100001010100101010001010110011000111111111001122212222211122112112121211111212111212122212112122121212122112212111212211111111111111111", "positions_angstrom": [[7.961, 5.22, 8.668], [4.341, 5.841, 15.105], [7.966, 8.903, 15.965], [1.376, 1.148, 9.855], [0.617, 8.298, 5.727], [5.634, 7.336, 8.407], [4.858, 5.419, 13.613], [6.863, 6.361, 8.857], [9.73, 8.873, 11.482], [8.092, 10.269, 7.803], [0.619, 5.64, 5.862], [4.92, 7.918, 9.746], [3.835, 1.949, 5.236], [0.667, 4.243, 6.692], [4.625, 6.351, 7.581], [8.202, 0.136, 6.208], [4.425, 3.103, 7.478], [7.179, 9.641, 5.396], [0.771, 4.534, 8.291], [8.822, 2.155, 8.437], [4.677, 1.736, 8.316], [8.278, 4.564, 10.076], [8.435, 2.931, 7.07], [2.678, 9.374, 9.544], [6.235, 4.491, 13.47], [2.151, 4.112, 12.655], [2.649, 1.807, 10.787], [1.352, 7.004, 6.323], [7.817, 1.752, 6.086], [5.42, 7.312, 5.235], [9.778, 3.491, 6.37], [0.023, 9.373, 10.151], [3.579, 0.453, 5.879], [6.854, 0.558, 12.864], [2.006, 3.444, 6.26], [3.544, 8.387, 10.543], [9.753, 10.49, 5.728], [1.272, 7.04, 7.956], [3.681, 4.329, 13.096], [5.799, 8.831, 5.801], [3.7, 9.046, 11.961], [2.869, 7.014, 5.774], [2.809, 1.128, 12.179], [7.788, 0.97, 8.851], [6.238, 1.427, 8.64], [0.658, 9.84, 6.224], [9.251, 6.071, 8.099], [2.009, 0.063, 5.67], [0.218, 6.147, 10.307], [0.725, 9.852, 7.833], [8.11, 0.69, 10.399], [9.504, 10.261, 12.368], [3.978, 0.544, 7.457], [3.627, 3.347, 6.082], [0.453, 3.708, 15.19], [6.538, 9.682, 15.723], [5.976, 8.555, 7.394], [4.214, 4.76, 5.483], [7.401, 4.099, 7.593], [1.207, 3.37, 13.747], [8.405, 8.067, 11.346], [3.906, 1.906, 9.75], [1.234, 6.738, 11.45], [0.249, 6.043, 8.707], [8.226, 0.771, 12.051], [2.034, 3.356, 11.177], [1.238, 10.062, 9.343], [10.171, 5.142, 15.168], [4.566, 9.791, 5.318], [4.319, 6.324, 5.978], [8.625, 2.325, 12.42], [1.418, 5.559, 12.513], [7.04, 4.248, 22.233], [9.628, 2.494, 23.332], [4.377, 9.497, 23.324], [1.206, 3.449, 18.32], [9.63, 9.494, 23.329], [8.481, 0.748, 23.757], [5.631, 5.995, 21.749], [2.91, 5.997, 21.944], [1.794, 4.248, 22.236], [9.617, 6.427, 16.547], [9.889, 2.566, 15.6], [7.953, 2.433, 19.353], [9.627, 5.993, 23.331], [5.672, 4.25, 23.708], [8.348, 5.689, 17.91], [8.136, 1.326, 17.608], [0.421, 7.75, 23.698], [0.761, 7.683, 16.847], [2.673, 9.333, 18.376], [1.794, 7.748, 22.228], [4.324, 7.5, 19.793], [8.48, 4.248, 23.76], [9.575, 7.557, 19.532], [0.42, 4.243, 23.706], [5.188, 6.72, 12.753], [8.34, 7.47, 15.282], [0.722, 8.46, 18.729], [9.991, 0.872, 16.7], [7.636, 0.663, 20.191], [7.043, 7.742, 22.23], [3.402, 5.896, 17.696], [2.907, 2.5, 21.948], [1.747, 7.508, 20.143], [3.155, 2.956, 18.36], [5.892, 9.959, 18.563], [0.382, 2.49, 21.75], [4.392, 2.606, 19.826], [8.162, 5.993, 21.938], [5.977, 2.419, 18.588], [5.628, 2.506, 21.748], [7.044, 0.747, 22.23], [2.907, 9.498, 21.936], [8.119, 9.277, 19.337], [5.67, 0.749, 23.697], [2.577, 0.16, 16.878], [4.464, 9.457, 19.819], [8.481, 7.74, 23.757], [7.596, 4.331, 20.101], [8.156, 2.499, 21.943], [3.23, 7.751, 23.755], [3.669, 0.76, 20.174], [4.378, 2.499, 23.334], [1.721, 4.362, 20.116], [1.791, 0.747, 22.23], [3.237, 9.047, 15.435], [3.23, 0.746, 23.755], [9.76, 3.276, 19.081], [0.379, 9.498, 21.744], [5.671, 7.748, 23.701], [3.036, 5.943, 19.664], [6.192, 0.845, 16.956], [3.23, 4.251, 23.765], [4.379, 5.998, 23.334], [9.439, 5.464, 19.587], [5.63, 9.493, 21.741], [4.467, 4.589, 20.019], [1.13, 0.279, 15.568], [0.36, 5.439, 18.153], [0.386, 5.993, 21.751], [9.992, 10.005, 18.544], [0.421, 0.742, 23.704], [8.153, 9.495, 21.948], [1.743, 9.956, 13.429], [0.488, 7.998, 12.205], [3.002, 7.22, 16.241], [4.232, 1.1, 16.537], [7.013, 2.585, 13.78], [4.129, 3.65, 16.303], [10.074, 3.075, 10.521], [1.135, 1.435, 17.828], [9.089, 9.99, 15.6], [7.986, 8.477, 17.53], [6.146, 6.083, 18.985], [7.043, 7.892, 20.181], [1.637, 3.795, 16.297], [5.328, 9.065, 13.629], [7.245, 6.112, 11.698], [6.328, 2.346, 15.613], [2.603, 7.046, 10.69]]}, "structure_after_r2SCAN": {"cell_angstrom": [10.5, 10.5, 29.0], "elements": "Si O Si O O Si Si O Si O O O O Si O Si O O O O Si O Si O O Si Si Si O O O O Si O O Si O O O Si O O O Si O Si O O O O O O O Si Si O O O O O O O Si Si Si O Si O O Si O O Hf Hf Hf Hf Hf O O O Hf Hf O Hf Hf O O O O O O Hf O O O O O O Hf Hf O Hf O O O O O O Hf O O O Hf O Hf O Hf Hf O O O O O Hf O Hf O O O O O Hf Hf O Hf Hf O O O O O O O O Sr O In O In Sr Sr O O O Sr O O Sr Sr O O", "tags": "11110010100100000000010111100001010100101010001010110011000111111111001122212222211122112112121211111212111212122212112122121212122112212111212211111111111111111", "positions_angstrom": [[7.941, 5.209, 8.752], [4.386, 5.194, 14.821], [8.916, 8.156, 15.553], [1.351, 0.979, 9.853], [0.617, 8.298, 5.727], [5.634, 7.336, 8.407], [5.185, 5.032, 13.417], [6.863, 6.361, 8.857], [9.882, 8.643, 11.491], [8.092, 10.269, 7.803], [0.619, 5.64, 5.862], [4.954, 7.95, 9.721], [3.835, 1.949, 5.236], [0.667, 4.243, 6.692], [4.625, 6.351, 7.581], [8.202, 0.136, 6.208], [4.425, 3.103, 7.478], [7.179, 9.641, 5.396], [0.771, 4.534, 8.291], [8.822, 2.155, 8.437], [4.677, 1.736, 8.316], [8.332, 4.542, 10.14], [8.435, 2.931, 7.07], [2.678, 9.254, 9.67], [6.434, 3.958, 13.6], [2.48, 3.928, 12.478], [2.665, 1.609, 10.735], [1.352, 7.004, 6.323], [7.817, 1.752, 6.086], [5.42, 7.312, 5.235], [9.778, 3.491, 6.37], [0.058, 9.062, 10.073], [3.579, 0.453, 5.879], [7.196, 0.357, 12.866], [2.006, 3.444, 6.26], [3.619, 8.249, 10.588], [9.753, 10.49, 5.728], [1.272, 7.04, 7.956], [4.054, 4.266, 12.449], [5.799, 8.831, 5.801], [3.879, 8.74, 12.059], [2.869, 7.014, 5.774], [2.903, 0.864, 12.069], [7.788, 0.97, 8.851], [6.238, 1.427, 8.64], [0.658, 9.84, 6.224], [9.245, 6.063, 8.159], [2.009, 0.063, 5.67], [0.306, 6.018, 10.329], [0.725, 9.852, 7.833], [8.209, 0.601, 10.353], [9.773, 10.103, 12.258], [3.978, 0.544, 7.457], [3.627, 3.347, 6.082], [1.148, 3.059, 15.148], [7.571, 9.079, 15.428], [5.976, 8.555, 7.394], [4.214, 4.76, 5.483], [7.401, 4.099, 7.593], [1.899, 3.051, 13.692], [8.533, 7.88, 11.513], [3.912, 1.815, 9.724], [1.393, 6.524, 11.443], [0.248, 6.037, 8.721], [8.507, 0.613, 11.972], [2.088, 3.152, 11.07], [1.237, 9.898, 9.356], [10.808, 4.44, 15.257], [4.566, 9.791, 5.318], [4.319, 6.324, 5.978], [8.972, 2.146, 12.364], [1.567, 5.299, 12.465], [8.007, 3.299, 21.983], [10.595, 1.546, 23.081], [5.344, 8.548, 23.074], [1.988, 2.593, 18.213], [10.597, 8.545, 23.079], [9.448, -0.201, 23.507], [6.598, 5.046, 21.498], [3.877, 5.048, 21.694], [2.761, 3.299, 21.985], [10.378, 5.816, 16.598], [10.69, 1.778, 15.389], [8.812, 1.533, 19.196], [10.594, 5.044, 23.08], [6.638, 3.301, 23.458], [9.158, 4.836, 17.784], [9.015, 0.566, 17.395], [1.388, 6.801, 23.447], [1.608, 6.963, 16.82], [3.55, 8.602, 18.262], [2.761, 6.799, 21.977], [5.2, 6.616, 19.606], [9.447, 3.299, 23.509], [10.451, 6.717, 19.17], [1.388, 3.294, 23.455], [5.855, 6.387, 12.887], [9.15, 6.711, 14.836], [1.609, 7.787, 18.669], [10.842, 0.086, 16.538], [8.518, -0.283, 19.944], [8.01, 6.794, 21.979], [4.292, 5.129, 17.476], [3.874, 1.551, 21.697], [2.627, 6.62, 19.922], [3.99, 1.725, 17.998], [6.817, 9.041, 18.258], [1.35, 1.541, 21.499], [5.173, 1.729, 19.616], [9.128, 5.044, 21.687], [6.812, 1.414, 18.505], [6.595, 1.557, 21.498], [8.011, -0.202, 21.979], [3.874, 8.549, 21.686], [8.919, 8.388, 18.989], [6.637, -0.2, 23.446], [3.526, -0.352, 16.911], [5.405, 8.555, 19.604], [9.448, 6.791, 23.507], [8.38, 3.417, 19.894], [9.123, 1.55, 21.692], [4.198, 6.802, 23.504], [4.593, -0.172, 19.99], [5.345, 1.55, 23.084], [2.827, 3.316, 19.889], [2.758, -0.202, 21.98], [4.099, 8.464, 15.515], [4.197, -0.203, 23.505], [10.592, 2.511, 19.019], [1.346, 8.55, 21.494], [6.638, 6.799, 23.45], [3.878, 5.095, 19.4], [7.053, 0.159, 16.752], [4.197, 3.302, 23.514], [5.346, 5.049, 23.083], [10.214, 4.616, 19.463], [6.597, 8.544, 21.491], [5.343, 3.692, 19.617], [2.126, -0.234, 15.579], [1.234, 4.615, 18.12], [1.353, 5.044, 21.5], [10.736, 9.186, 18.326], [1.388, -0.206, 23.453], [9.12, 8.546, 21.697], [1.994, 9.664, 13.379], [0.663, 7.786, 12.195], [3.68, 6.627, 16.182], [5.19, 0.328, 16.104], [7.506, 2.235, 13.885], [4.831, 3.032, 16.064], [10.18, 3.038, 10.396], [1.777, 0.616, 17.879], [10.172, 9.145, 15.287], [8.966, 7.572, 17.1], [6.965, 5.162, 18.729], [7.973, 6.948, 19.905], [2.357, 2.986, 16.23], [5.725, 8.768, 13.628], [8.122, 5.786, 12.484], [7.185, 1.961, 15.793], [2.743, 6.856, 10.668]]}, "run_times": ["melt and quench of 2 cells with the learned potential PET-MAD, 64 runs (161 atoms): 3,834 to 8,552 s each on 4 vCPUs (AMD EPYC).", "r²SCAN relaxation, 128 runs (161 atoms): 103 to 1,333 s each on 16 vCPUs (AMD EPYC, Intel Xeon).", "HSE06 single point, 4 runs (161 atoms): 414 to 574 s each on 16 vCPUs (AMD EPYC)."]}